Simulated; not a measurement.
{"material": "amorphous SiO₂/largely crystalline HfO₂ with an oxide layer of 75% Mo and 25% La", "family": "dipole layers between amorphous silica and largely crystalline hafnia", "design": {"dopant": "Mo", "codopant": "La", "share": 25}, "added_cations_1e14_per_cm2": {"La": 1.81, "Mo": 5.44}, "method": "Learned potentials made this structure. NEP89 quenched the two films, and PET-MAD relaxed them, and then, with every mass set to 25 u, melted the middle of the stack at 5000 K, held it at 3200 K for 4.5 ps, cooled it to 1400 K in 9 ps and then to 100 K, and relaxed it. r²SCAN at 500 eV (PAW, Γ point, dipole correction) then relaxed it for up to 12 steps, towards 0.12 eV/Å. Atoms tagged 0 stayed where the potentials put them, and those tagged 2 moved as one body. The undoped stacks' and crystalline oxides' values were calculated beforehand in the DFT code, with the same PAW files. A threshold shift is the vacuum step of a blank, which is the same stack with a layer of HfO₂, less this stack's.", "check_against_measurements": "This method missed its check: for six elements, differences between mean shifts were 0.32 V off, where 0.25 was allowed and predicting no change gives 0.44. That supports a large change's direction, and not its size. The other quantities are unchecked. No measured shift was compared for Mo.", "limits": "There is no silicon channel, gate metal or fixed charge, and the layer was put at the interface by hand. The potentials have no explicit long-range electrostatics. PET-MAD's energies favour large dipoles more than r²SCAN's do, so it probably exaggerates differences between layers. The slab's free faces can set its gap. The melt's height is fixed by an assumed volume for each oxide, which the added thickness mostly repeats.", "note": "This is one small glass. Its step scatters from glass to glass by 0.6 to 1.2 V, depending on the layer, so only the mean of many is a prediction. A state's shares are as the DFT code divides it among the atoms, and another division would give other shares.", "zero_of_the_shifts": "The blank only adds HfO₂ to HfO₂, which should shift nothing, yet its vacuum step lies 0.26 ± 0.05 V from that of the stack with no layer, for an unknown cause. So the zero of these shifts is unsure by about that much, and those from the blank were mostly more negative than the measured ones.", "threshold_shift_of_all_cells_V": {"mean": -0.326, "standard_error": 0.084, "cells": 125, "mean_from_the_stack_with_no_layer": -0.053}, "r2SCAN": {"vacuum_step_hafnia_less_silica_eV": -0.893, "slab_gap_eV": 2.041, "highest_filled_state_shares": {"O": 0.95, "Si": 0.0, "Hf": 0.04, "Mo": 0.0, "La": 0.01}, "lowest_empty_state_shares": {"O": 0.37, "Si": 0.0, "Hf": 0.03, "Mo": 0.6, "La": 0.0}, "threshold_shift_V": -0.075, "largest_force_left_eV_per_angstrom": 0.485, "dopants": {"La": {"effective_coordination_number": 6.88, "oxygen_bond_angstrom": 2.502, "share_of_its_oxygens_on_Si": 0.0, "share_of_its_oxygens_on_Hf": 0.79}, "Mo": {"effective_coordination_number": 3.93, "oxygen_bond_angstrom": 1.779, "share_of_its_oxygens_on_Si": 0.0, "share_of_its_oxygens_on_Hf": 0.54}}, "Si_O_Si_bridges": 48, "oxygens_on_one_Si": 0, "O_O_bonds": 0}, "structure_from_the_learned_potentials": {"cell_angstrom": [10.5, 10.5, 31.0], "elements": "O O O Si O O Si O O Si Si Si O O Si Si O Si O Si O Si Si Si O O Si O Si O O O Si Si O O Si O O Si O O Si O O O O O O O O O O Si O Si Si O O Si O O O O O O O O Si O O O O Hf Hf O O O O O O O O Hf Hf O O Hf O O O Hf O O O O Hf Hf O O O O Hf O Hf O O O Hf O Hf Hf O O O O O Hf Hf Hf O O O Hf Hf O O Hf O Hf O O O Hf O Hf O O O O Hf O Hf O Mo O O O O O Mo O Mo O O Mo O O O O O O O O La O O Mo O La Mo O O", "tags": "01101111001111000100001000001101110101111011110100001100111001111000101021211221222121121211111111222211122221221211122112212211122222112112221111111111111111111111111111111", "positions_angstrom": [[9.99, 1.163, 5.571], [6.512, 1.417, 10.809], [4.197, 8.645, 13.066], [6.334, 0.602, 7.361], [10.083, 8.277, 9.539], [7.784, 5.267, 12.604], [8.271, 3.845, 12.032], [0.413, 9.321, 11.649], [8.33, 4.993, 8.064], [7.31, 4.896, 9.328], [0.049, 1.679, 9.453], [4.153, 8.522, 9.95], [8.269, 9.771, 10.916], [0.769, 2.68, 10.484], [10.016, 8.405, 7.952], [2.273, 7.023, 7.181], [2.165, 5.665, 6.283], [7.553, 6.623, 11.761], [5.89, 4.426, 8.647], [10.462, 2.546, 6.36], [2.137, 4.033, 8.352], [7.879, 7.685, 6.138], [3.694, 4.376, 12.035], [8.198, 4.75, 6.447], [9.816, 9.944, 7.451], [5.176, 10.099, 6.809], [4.969, 8.501, 7.031], [7.59, 0.715, 6.343], [5.964, 2.036, 12.212], [7.173, 6.27, 10.194], [8.616, 7.689, 7.575], [4.85, 3.232, 12.175], [0.816, 3.916, 11.505], [9.531, 8.738, 10.991], [2.608, 6.528, 8.706], [7.921, 3.851, 10.427], [9.007, 10.452, 6.126], [9.892, 3.813, 12.293], [3.585, 4.683, 10.443], [7.674, 0.546, 10.099], [2.708, 0.066, 11.925], [3.49, 7.952, 6.587], [4.693, 7.206, 12.412], [8.922, 7.486, 11.8], [9.004, 1.435, 9.855], [5.175, 0.756, 12.905], [8.546, 9.016, 5.374], [0.423, 8.374, 17.015], [6.987, 0.029, 8.726], [0.841, 7.789, 7.23], [8.214, 6.169, 5.604], [1.482, 3.083, 6.0], [4.218, 7.21, 10.87], [4.258, 10.081, 12.242], [6.249, 7.796, 6.293], [5.566, 3.624, 7.248], [2.343, 5.148, 9.52], [6.305, 7.335, 12.484], [0.992, 0.38, 9.659], [2.477, 4.132, 6.768], [10.492, 2.224, 7.943], [7.384, 2.682, 12.784], [4.894, 9.714, 10.781], [2.587, 8.969, 9.857], [4.136, 5.729, 12.889], [5.664, 2.043, 7.561], [4.088, 3.887, 6.62], [4.992, 8.235, 8.62], [1.674, 9.948, 10.798], [6.736, 4.058, 6.2], [1.039, 5.219, 10.517], [9.41, 3.754, 6.017], [3.564, 0.447, 23.612], [8.394, 0.401, 21.363], [2.152, 5.704, 24.097], [6.276, 10.308, 17.088], [2.545, 6.862, 19.591], [8.772, 2.205, 25.577], [8.774, 9.201, 25.578], [1.392, 1.565, 19.29], [1.036, 0.454, 23.812], [6.288, 3.956, 23.812], [0.715, 9.205, 25.624], [3.175, 8.704, 20.178], [10.068, 0.454, 25.204], [10.079, 7.338, 19.682], [4.774, 8.95, 21.537], [2.153, 9.204, 24.097], [10.126, 1.657, 21.534], [8.773, 5.706, 25.579], [10.049, 2.645, 15.812], [9.615, 3.65, 21.705], [7.733, 2.316, 22.012], [6.431, 0.568, 20.546], [7.398, 6.04, 22.0], [8.972, 0.486, 19.418], [5.847, 7.203, 21.454], [6.178, 8.797, 18.479], [8.816, 7.448, 23.619], [3.522, 9.202, 25.57], [8.816, 0.449, 23.621], [0.714, 2.205, 25.625], [10.027, 9.281, 18.906], [7.921, 0.883, 15.33], [0.924, 5.83, 20.236], [6.288, 0.456, 23.811], [3.563, 3.951, 23.614], [1.035, 3.954, 23.809], [4.816, 7.454, 25.199], [9.993, 5.773, 21.704], [7.404, 9.205, 24.105], [2.151, 2.205, 24.096], [7.497, 2.486, 17.73], [5.962, 2.204, 25.625], [0.861, 3.852, 20.608], [8.682, 3.81, 19.998], [10.07, 0.353, 17.199], [4.815, 0.453, 25.197], [10.068, 3.953, 25.203], [1.259, 0.509, 21.108], [2.189, 2.11, 22.059], [1.038, 7.453, 23.811], [6.289, 7.456, 23.814], [3.079, 3.827, 21.493], [4.816, 3.954, 25.198], [5.963, 5.704, 25.626], [8.335, 8.664, 17.831], [2.991, 0.829, 18.324], [2.217, 5.593, 21.936], [7.403, 2.205, 24.104], [3.521, 2.202, 25.567], [3.523, 5.705, 25.569], [0.716, 5.703, 25.624], [10.068, 7.453, 25.203], [7.554, 9.099, 22.095], [8.903, 7.502, 21.421], [3.565, 7.45, 23.612], [4.774, 2.561, 21.556], [9.94, 9.43, 21.102], [8.813, 3.952, 23.621], [7.403, 5.705, 24.106], [5.962, 9.206, 25.625], [4.832, 0.552, 21.742], [2.101, 9.296, 21.899], [1.294, 9.25, 15.758], [0.814, 4.903, 18.155], [3.524, 5.605, 17.293], [3.323, 4.163, 19.467], [2.453, 10.37, 16.561], [8.667, 5.756, 16.982], [8.007, 7.275, 16.597], [2.396, 2.696, 17.11], [6.153, 1.594, 16.954], [4.906, 7.405, 19.506], [6.194, 7.418, 17.045], [2.106, 4.452, 16.964], [4.222, 9.562, 18.571], [1.522, 9.624, 19.277], [1.58, 4.79, 15.412], [0.208, 10.33, 14.598], [8.406, 7.735, 15.013], [2.169, 3.873, 12.449], [3.379, 0.48, 20.4], [7.241, 7.791, 20.06], [10.018, 2.659, 18.496], [4.813, 1.866, 18.205], [2.077, 8.117, 14.813], [9.608, 0.989, 15.6], [5.543, 2.253, 15.52], [6.468, 3.109, 20.081], [4.345, 5.64, 19.032], [5.835, 4.971, 18.496], [4.834, 5.423, 20.982]]}, "structure_after_r2SCAN": {"cell_angstrom": [10.5, 10.5, 31.0], "elements": "O O O Si O O Si O O Si Si Si O O Si Si O Si O Si O Si Si Si O O Si O Si O O O Si Si O O Si O O Si O O Si O O O O O O O O O O Si O Si Si O O Si O O O O O O O O Si O O O O Hf Hf O O O O O O O O Hf Hf O O Hf O O O Hf O O O O Hf Hf O O O O Hf O Hf O O O Hf O Hf Hf O O O O O Hf Hf Hf O O O Hf Hf O O Hf O Hf O O O Hf O Hf O O O O Hf O Hf O Mo O O O O O Mo O Mo O O Mo O O O O O O O O La O O Mo O La Mo O O", "tags": "01101111001111000100001000001101110101111011110100001100111001111000101021211221222121121211111111222211122221221211122112212211122222112112221111111111111111111111111111111", "positions_angstrom": [[9.99, 1.163, 5.571], [6.552, 1.423, 10.844], [4.129, 8.629, 13.054], [6.334, 0.602, 7.361], [10.078, 8.262, 9.538], [7.73, 5.294, 12.594], [8.247, 3.886, 12.032], [0.418, 9.321, 11.623], [8.33, 4.993, 8.064], [7.31, 4.896, 9.328], [0.041, 1.69, 9.453], [4.137, 8.523, 9.939], [8.278, 9.768, 10.909], [0.733, 2.694, 10.497], [10.016, 8.405, 7.952], [2.273, 7.023, 7.181], [2.165, 5.665, 6.283], [7.53, 6.65, 11.734], [5.89, 4.426, 8.647], [10.462, 2.546, 6.36], [2.137, 4.033, 8.352], [7.879, 7.685, 6.138], [3.663, 4.375, 12.056], [8.198, 4.75, 6.447], [9.816, 9.944, 7.451], [5.176, 10.099, 6.809], [4.969, 8.501, 7.031], [7.59, 0.715, 6.343], [5.919, 2.031, 12.202], [7.198, 6.277, 10.17], [8.616, 7.689, 7.575], [4.844, 3.24, 12.138], [0.79, 3.936, 11.508], [9.535, 8.732, 10.99], [2.608, 6.528, 8.706], [7.871, 3.836, 10.445], [9.007, 10.452, 6.126], [9.856, 3.841, 12.295], [3.552, 4.679, 10.462], [7.686, 0.535, 10.093], [2.701, 0.086, 11.887], [3.49, 7.952, 6.587], [4.651, 7.206, 12.385], [8.909, 7.491, 11.812], [8.995, 1.446, 9.845], [5.14, 0.757, 12.884], [8.546, 9.016, 5.374], [-1.426, 9.596, 16.699], [6.987, 0.029, 8.726], [0.841, 7.789, 7.23], [8.214, 6.169, 5.604], [1.482, 3.083, 6.0], [4.153, 7.204, 10.852], [4.222, 10.068, 12.24], [6.249, 7.796, 6.293], [5.566, 3.624, 7.248], [2.328, 5.15, 9.518], [6.257, 7.362, 12.387], [0.988, 0.399, 9.647], [2.477, 4.132, 6.768], [10.492, 2.224, 7.943], [7.348, 2.718, 12.854], [4.889, 9.694, 10.793], [2.581, 8.991, 9.819], [4.118, 5.732, 12.884], [5.664, 2.043, 7.561], [4.088, 3.887, 6.62], [4.992, 8.235, 8.62], [1.668, 9.957, 10.773], [6.736, 4.058, 6.2], [1.013, 5.226, 10.506], [9.41, 3.754, 6.017], [1.568, 1.719, 23.266], [6.414, 1.673, 20.99], [0.156, 6.976, 23.751], [4.361, 11.561, 16.81], [0.555, 8.123, 19.244], [6.776, 3.477, 25.231], [6.778, 10.473, 25.232], [-0.616, 2.827, 18.958], [-0.959, 1.726, 23.466], [4.292, 5.227, 23.466], [-1.281, 10.477, 25.278], [1.213, 9.975, 19.851], [8.072, 1.725, 24.858], [8.121, 8.624, 19.348], [2.807, 10.231, 21.207], [0.157, 10.476, 23.752], [8.125, 2.923, 21.186], [6.777, 6.977, 25.233], [8.08, 3.882, 15.437], [7.617, 4.913, 21.358], [5.735, 3.59, 21.667], [4.441, 1.867, 20.21], [5.404, 7.313, 21.651], [6.996, 1.706, 19.02], [3.865, 8.478, 21.134], [4.21, 10.047, 18.156], [6.82, 8.72, 23.274], [1.527, 10.474, 25.224], [6.82, 1.721, 23.275], [-1.282, 3.477, 25.279], [8.1, 10.544, 18.509], [6.044, 1.994, 15.105], [-1.072, 7.084, 19.879], [4.293, 1.728, 23.466], [1.567, 5.223, 23.268], [-0.961, 5.226, 23.463], [2.82, 8.726, 24.853], [7.996, 7.034, 21.351], [5.408, 10.477, 23.759], [0.155, 3.477, 23.751], [5.506, 3.757, 17.398], [3.966, 3.476, 25.279], [-1.139, 5.114, 20.238], [6.685, 5.042, 19.657], [8.222, 1.606, 16.785], [2.82, 1.725, 24.852], [8.072, 5.225, 24.857], [-0.736, 1.786, 20.773], [0.179, 3.393, 21.715], [-0.958, 8.725, 23.465], [4.293, 8.727, 23.468], [1.098, 5.099, 21.161], [2.82, 5.226, 24.852], [3.967, 6.975, 25.28], [6.43, 9.833, 17.476], [1.003, 2.099, 18.017], [0.211, 6.858, 21.587], [5.407, 3.477, 23.758], [1.525, 3.474, 25.222], [1.527, 6.977, 25.223], [-1.28, 6.975, 25.278], [8.072, 8.725, 24.857], [5.583, 10.371, 21.748], [6.935, 8.774, 21.064], [1.569, 8.722, 23.266], [2.774, 3.826, 21.234], [7.971, 10.714, 20.741], [6.817, 5.224, 23.275], [5.407, 6.977, 23.76], [3.966, 10.478, 25.279], [2.856, 1.83, 21.421], [0.113, 10.565, 21.555], [-0.505, 10.462, 15.462], [-1.151, 6.182, 17.778], [1.54, 6.88, 16.946], [1.355, 5.409, 19.128], [0.618, 11.642, 16.234], [6.63, 6.804, 17.104], [6.071, 8.291, 16.483], [0.392, 3.939, 16.79], [4.2, 2.831, 16.629], [2.922, 8.653, 19.195], [4.254, 8.617, 16.771], [0.136, 5.698, 16.606], [2.282, 10.821, 18.266], [-0.412, 10.91, 18.932], [-0.397, 5.986, 15.046], [-1.591, 11.44, 14.269], [6.588, 8.438, 14.884], [2.132, 3.888, 12.461], [1.399, 1.752, 20.081], [5.268, 9.054, 19.718], [8.01, 3.929, 18.099], [2.829, 3.128, 17.827], [0.338, 9.325, 14.576], [7.737, 2.213, 15.164], [3.69, 3.403, 15.12], [4.451, 4.411, 19.729], [2.319, 6.916, 18.694], [3.804, 6.248, 18.149], [2.834, 6.684, 20.662]]}, "run_times": ["melt and quench of 2 cells with the learned potential PET-MAD, 64 runs (173 atoms): 2,351 to 5,609 s each on 4 vCPUs (AMD EPYC, Intel Xeon).", "r²SCAN relaxation, 127 runs (173 atoms): 161 to 933 s each on 16 vCPUs (AMD EPYC, Intel Xeon).", "HSE06 single point, 4 runs (173 atoms): 524 to 1,061 s each on 16 vCPUs (AMD EPYC, Intel Xeon)."]}